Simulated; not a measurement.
{"formula": "CrNi15Zn4", "space_group": "P4/mmm", "property": "plasma frequency and Fermi velocity", "method": {"name": "r²SCAN", "program": "The DFT code and BoltzTraP2 26.3.1", "known_error": "In our tests on 28 metals, its plasma frequencies missed the measured ones by 13% in the median and were mostly too high, most of all in the magnets Fe and FeSn, at 1.7 and 2.6 times the measured."}, "notes": ["BoltzTraP2 interpolated the bands from 630 irreducible k-points. The sums over the Fermi surface are at 300 K, without spin–orbit coupling. The plasma frequency is Drude's, unscreened. All electrons are taken to have one mean free path λ, which isn't calculated. Correlations that make electrons heavier are left out.", "These are the figures of the magnetic order that is given, and can change much with that order.", "The remaining notes are on the crystal's structure and ground state.", "r²SCAN puts the magnetic metals Cr, Fe and Co too low in energy beside many of their compounds, so one that has been made can seem unstable, most of all where that element is among its competing phases.", "r²SCAN can give a metal moments that are too large, or that the real one lacks, and can choose the wrong order."], "values": {"plasma_frequency_eV": 3.51, "rms_fermi_velocity_1e5_m_per_s": 2.81, "resistivity_times_mean_free_path_1e-16_ohm_m2": 14.3, "lowest_plasma_frequency_eV": 2.43, "highest_plasma_frequency_eV": 3.94, "resistivity_times_mean_free_path_along_best_axis_1e-16_ohm_m2": 11.3, "resistivity_times_mean_free_path_along_worst_axis_1e-16_ohm_m2": 31.1, "spin_polarisation_of_current_percent": 32}, "structure": {"cell": {"a": 3.527, "c": 17.667}, "sites": [["Cr", "1a", 0, 0, 0], ["Ni", "1c", 0.5, 0.5, 0], ["Ni", "2e", 0, 0.5, 0.5], ["Ni", "2h", 0.5, 0.5, 0.1993], ["Ni", "2h", 0.5, 0.5, 0.3998], ["Ni", "4i", 0, 0.5, 0.0988], ["Ni", "4i", 0, 0.5, 0.2995], ["Zn", "2g", 0, 0, 0.2002], ["Zn", "2g", 0, 0, 0.3999]], "relaxed_in": "r²SCAN", "starting_structure": "a calculated one from the Alexandria database"}, "ground_state": {"method": "r²SCAN", "program": "dft", "energy_above_hull_meV_per_atom": 13, "magnetic_order": "ferrimagnetic"}, "notes_on_the_results": {"notes": ["The plasma frequency is 3.94 eV in the ab plane and 2.43 along c, with a root mean square of 3.51.", "The resistivity times λ is 11.3 × 10⁻¹⁶ Ω m² in the ab plane and 31.1 along c, with a harmonic mean of 14.3.", "The mean plasma frequency is 2.85 eV for the majority spin and 2.05 eV for the minority spin, which add in squares. In these sums the two spins have 0.11 and 0.54 states per eV and atom, with root-mean-square velocities of 5.51 and 1.81 × 10⁵ m/s. With one relaxation time, the current's spin polarisation is 32%, in favour of the majority spin."]}, "run_times": {"this_property": ["r²SCAN single point with band energies, 13 runs (20 atoms, 1,014 k-points, spin-polarised): from 60 s to 2.2 min (both of those: bands at 160 k-points) on 16 vCPUs, summing to 19 min.", "BoltzTraP2, band interpolation and Boltzmann transport, 4 runs (20 atoms): from 13 s (41 bands, 56 irreducible k-points) to 16 s (42 bands, 630 irreducible k-points) on 4 vCPUs (Intel Xeon), summing to 57 s.", "Together these used 5.0 vCPU-hours."]}}